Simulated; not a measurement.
{"formula": "Co4MnSe8", "space_group": "F-43m", "property": "electric field gradients and quadrupole couplings", "method": {"name": "r²SCAN", "program": "dft", "known_error": "In our tests on 74 crystals, none a known magnet or with a U, 83 quadrupole couplings lay typically 10% from the measured ones, but small ones can be far off, and in four salts with nearly degenerate d orbitals Fe's Mössbauer splittings were mostly 1.6 to 3 times too large."}, "notes": ["The gradients are for atoms at rest. Vzz is the tensor's principal value of largest size. A coupling is the size of eQVzz/h, for the isotope's tabulated quadrupole moment Q (Stone, IAEA, INDC(NDS)-0833, 2021). A site's number counts its element's sites in the structure's order.", "The gradients are those of the magnetic state, whose order, uneven filling of the orbitals or slight distortion can give a site a gradient or an asymmetry that the structure's symmetry forbids. Where it makes a site's atoms differ, the largest is given. An NQR line leaves out the hyperfine field of that order, which would split it.", "The remaining notes are on the crystal's structure and ground state.", "Without a U, r²SCAN can turn an insulating sulfide or selenide with moments into a metal, as r²SCAN did GaV₄S₈ in our tests, though most such metals had no gap in HSE06 either.", "r²SCAN can give a metal moments that are too large, or that the real one lacks, and can choose the wrong order."], "caution": "Some of these results are doubtful; see the notes after them.", "values": {"sites": {"Co": {"Vzz_1e21_V_per_m2": -0.62, "asymmetry": 0.0, "Vzz_axis": "along ⟨111⟩", "isotope": "59Co", "quadrupole_coupling_size_MHz": 6.25, "highest_NQR_line_MHz": 1.34}, "Mn": {"Vzz_1e21_V_per_m2": 0.0}, "Se1": {"Vzz_1e21_V_per_m2": -0.57, "asymmetry": 0.0}, "Se2": {"Vzz_1e21_V_per_m2": -2.57, "asymmetry": 0.0}}}, "structure": {"cell": {"a": 10.031}, "sites": [["Co", "16e", 0.3785, 0.3785, 0.3785], ["Mn", "4a", 0, 0, 0], ["Se", "16e", 0.138, 0.138, 0.138], ["Se", "16e", 0.6117, 0.6117, 0.6117]], "relaxed_in": "r²SCAN", "starting_structure": "a calculated one from the Alexandria database"}, "ground_state": {"method": "r²SCAN", "program": "dft", "energy_above_hull_meV_per_atom": 42, "magnetic_order": "ferromagnetic"}, "notes_on_the_results": {"notes": ["Among the atoms of Co, Vzz lies along 4 different directions.", "By Löwdin's projections, Co's d orbitals hold 7.82 electrons, and dxy + dx²−y² − (dxz + dyz)/2 − dz² is +0.02, with z along the axis of Vzz. These counts move charge from anions to cations, so they compare only between sites with like neighbours, and to about 0.03 electron. A positive imbalance makes Vzz more positive, but uneven p orbitals, which aren't counted, often outweigh it.", "At Se1 and Se2, a coarser mesh of k-points may change the gradient by up to a quarter, or by 0.04 × 10²¹ V/m² where it is small.", "The remaining notes are on the crystal's structure and ground state.", "The Mn ions lie on a symmetry axis and, by a rough count from the net moment, may have their d level partly filled. Uniform strains that split it led to no clearly lower state, but no run started from a Jahn–Teller distortion that alternates from ion to ion. So r²SCAN could have missed a gap that needs such a distortion, or an order of the orbitals or charges."]}, "run_times": {"this_property": ["r²SCAN single point with electric field gradients (13 atoms, 9×9×9 k-mesh, spin-polarised): 45 s on 16 vCPUs (AMD EPYC).", "r²SCAN single point with electric field gradients (13 atoms, 7×7×7 k-mesh, spin-polarised): 1.8 min on 4 vCPUs (AMD EPYC).", "r²SCAN single point (13 atoms, 432 k-points, spin-polarised): 1.7 min on 4 vCPUs (AMD EPYC).", "Together these used 26 vCPU-minutes."]}}